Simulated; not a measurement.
{"formula": "BaAg2SnS4", "space_group": "I222", "property": "an insulator's optical gap, which is its quasiparticle gap less the exciton's binding", "method": {"name": "G₀W₀ with the Wannier–Mott model, starting from the crystal as relaxed in r²SCAN", "program": "dft", "as_run": ["Optical gap by G₀W₀, with the Wannier–Mott model in place of the Bethe–Salpeter equation, in the DFT code, from r²SCAN's states on its structure from r²SCAN. Spin–orbit coupling, phonons and the ions' screening are left out."], "by_quantity": ["optical gap: G₀W₀ and the Wannier–Mott model, for the lowest exciton, which may be dark or indirect; estimated for the indirect exciton, with the direct one at 2.33 eV, and with the binding by the Wannier–Mott model"], "in_general": "The lowest singlet exciton's binding energy is taken off G₀W₀'s gap from r²SCAN. Spin–orbit coupling, phonons and the ions' screening are left out. The result missed 45 measured optical gaps above 3 eV by 0.4 eV on average, against HSE06's 0.8. It averaged 0.3 eV too low above 5 eV. Those tests extrapolated the basis, where this calculation takes the DFT code's correction for it, and their errors needn't hold where compact d or f levels form a band edge. The DFT code calculates the quasiparticle levels and solves the equation. Our own scripts extrapolate both in k-points, apply the DFT code's correction for the incomplete basis, subtract the binding from the gap, and use the Wannier–Mott formula for an exciton that is too wide.", "caveats": ["No parameter was fitted to measurement, but r²SCAN is G₀W₀'s usual start here because it came nearest to measured gaps in tests, which may have included this crystal."]}, "notes": ["Optical gap by G₀W₀, with the Wannier–Mott model in place of the Bethe–Salpeter equation, in the DFT code, from r²SCAN's states on its structure from r²SCAN. Spin–orbit coupling, phonons and the ions' screening are left out."], "caution": "Some of these results are doubtful; see the notes after them.", "structure": {"cell": {"a": 6.862, "b": 7.232, "c": 8.188}, "sites": [["Ag", "4i", 0, 0, 0.3134], ["Ba", "2b", 0.5, 0, 0], ["Sn", "2d", 0, 0.5, 0], ["S", "8k", 0.2031, 0.3088, 0.1701]], "relaxed_in": "r²SCAN", "starting_structure": "a measured one from the Crystallography Open Database"}, "values": {"optical_gap_by_G₀W₀_and_the_Wannier–Mott_model_in_eV": "1.64 (estimated for the indirect exciton, with the direct one at 2.33 eV, and with the binding by the Wannier–Mott model)", "energy_of_the_lowest_direct_exciton_by_G₀W₀_and_the_Wannier–Mott_model_in_eV": 2.33, "excess_of_the_least_direct_gap_over_the_band_gap_by_G₀W₀_before_the_exciton_in_eV": 0.69, "binding_energy_of_the_exciton_that_the_optical_gap_counts_in_eV": "0.1 (by the Wannier–Mott model)", "band_gap_by_G₀W₀_before_the_exciton_in_eV": 1.74, "is_found_to_have_a_dark_or_weak_lowest_exciton_with_no_bright_line_within_0.4_eV_(counted_as_no_if_its_brightness_isn't_calculated)": false}, "notes_on_the_results": {"notes": ["Band gap by G₀W₀: 1.74 eV, indirect, from the zone-boundary point k = (0, 0, 1) to Γ. The least direct gap is 2.43 eV, at the zone-boundary point k = (0, 0, 1). Here k is in the reciprocal axes of the conventional cell.", "The exciton is too wide for the equation's k-meshes, so its binding there isn't settled. The Wannier–Mott model stands in, with r²SCAN's masses and an electronic permittivity of 5.96 by perturbation theory. It gives a binding energy of 0.10 eV. The exciton's brightness isn't calculated.", "Optical gap: 1.64 eV, with a numerical error of about 0.26 eV. That error's share from the basis isn't measured for this crystal, but is taken as 40% of G₀W₀'s correction for it, and at least 0.25 eV. The optical gap is an estimate of the indirect exciton's energy. Only the direct exciton is calculated, which lies at 2.33 eV, and the indirect one is taken to be bound as strongly. Light makes an indirect exciton only with a phonon, so absorption begins weakly.", "The compact d levels of Ag converge very slowly with the basis in GW, so where they form a band edge, the gap rests on the DFT code's correction for that basis, and may be off by a few tenths of an eV. Spin–orbit coupling changes r²SCAN's gap by under 0.02 eV, which isn't included."], "on_the_method": {"caveats": ["The exciton is too wide for the equation's k-meshes, so its binding there isn't settled. The Wannier–Mott model stands in, with r²SCAN's masses and an electronic permittivity of 5.96 by perturbation theory. It gives a binding energy of 0.10 eV.", "The optical gap is an estimate of the indirect exciton's energy.", "The compact d levels of Ag converge very slowly with the basis in GW, so where they form a band edge, the gap rests on the DFT code's correction for that basis, and may be off by a few tenths of an eV."], "uncertainty_of_the_calculation": {"optical gap": "0.26 eV"}}}, "run_times": {"this_calculation": ["G₀W₀@r²SCAN quasiparticle energies with their ground state (8 atoms, 32 k-points, 504 bands, 100 eV screening cutoff): 29 s on 4 vCPUs (AMD EPYC).", "G₀W₀@r²SCAN quasiparticle energies with their ground state (8 atoms, 4×4×4 k-mesh, 504 bands, 100 eV screening cutoff): 17 s on 16 vCPUs (AMD EPYC).", "G₀W₀@r²SCAN quasiparticle energies without the basis correction, with their ground state (8 atoms, 4×4×4 k-mesh, 504 bands, 100 eV screening cutoff): 28 s on 16 vCPUs (AMD EPYC).", "G₀W₀@r²SCAN quasiparticle energies with the basis correction, with their ground state (8 atoms, 4×4×4 k-mesh, 298 bands, 100 eV screening cutoff): 28 s on 16 vCPUs (AMD EPYC).", "r²SCAN single point with band energies, 4 runs (8 atoms): from 8 s (5×5×5 k-mesh, bands at 11 k-points) to 18 s (192 k-points, bands at 53 k-points) on 4 vCPUs, summing to 47 s.", "r²SCAN DFPT permittivity and Born charges with their ground state (8 atoms, 6×6×6 k-mesh, 6×6×6 k-mesh for the field's response in a reduced basis, 8×8×8 k-mesh for the sum of the electric susceptibility): 74 s on 16 vCPUs (AMD EPYC).", "BSE@r²SCAN singlet and triplet excitons with their ground state and RPA screening, 4 runs (8 atoms, 1 valence and 1 conduction band, 163 empty bands in the screening, 50 eV screening cutoff): from 12 s (32 k-points) to 10 min (6×6×6 k-mesh) on 16 vCPUs (AMD EPYC), summing to 12 min.", "r²SCAN+SOC single point with band energies (8 atoms, 72 k-points, with a search for the band edges over many further k-points): 13 s on 16 vCPUs (AMD EPYC).", "Together these used 4.1 vCPU-hours."]}}